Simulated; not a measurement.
{"formula": "MgF2", "space_group": "P4_2/mnm", "property": "barrier to an ion's migration", "of": {"ion": "Mg", "charge": 2, "mechanism": "vacancy", "path": "the easiest"}, "method": {"name": "r²SCAN in a supercell, on paths from nudged elastic bands in the learned potential PET-MAD", "program": "The DFT code, with UPET 0.3.1 and ASE 3.30 for the paths", "known_error": "For doubly charged ions in crystals without moments we have compared only four barriers with measurements, which plain r²SCAN missed by 0.1 to 0.3 eV, three of them too low."}, "notes": ["The barrier is the least energy, above the lowest form of one isolated vacancy, at which the hops that were found join into an endless path. The energy to make the vacancy, its binding to other defects, and zero-point motion are left out.", "The supercell has 48 atoms and repeats every 8.9 Å, with the crystal's lattice held. The vacancy is made by removing Mg²⁺, against a uniform background charge, so no polaron goes with it.", "The potential's own figures and the size corrections come from structures that the learned potential PET-MAD relaxed and DFT didn't. The potential was trained on r²SCAN, and has no notion of charge.", "Each energy has its own size correction, for the strain between the defect and its periodic copies, which the potential finds in a cell of 288 atoms. By a sum over point charges, the charge's interaction with its copies makes the barrier too high by about 0.7 eV divided by the static permittivity, which wasn't calculated.", "The search follows a limited number of forms and hops, and can miss a lower path.", "Fixed settings of the search for hops, unless a run says otherwise: BFGS relaxes the defect's forms to 0.015 eV/Å or for 150 steps, whichever comes first. Each hop is first relaxed halfway along, in up to 5 of the roomiest ways past the atoms in between. Only hops that may bear on a barrier, and a few more, get a band, by one of those ways. Another way gets one only if its middle lies below that band's top, so a lower way can be missed. A band starts with 5 to 9 images between its ends, and has springs of 1 eV/Å² and the improved tangent. FIRE moves it to 0.3 eV/Å or for 25 steps, and then, with its top image climbing and looser limits for the others, to 0.04 eV/Å or for 80 steps. A band that passes a resting place is split there. A top image that hasn't settled is then moved on its own, by BFGS. A hop is given up if its ends relax to other places, if over 0.12 eV/Å is left on its top image, or if an atom jumps over 2.2 Å between images. In a larger cell BFGS relaxes each form and saddle to 0.01 eV/Å or for 110 steps, with a saddle kept from moving along its unstable mode, or along its band if none is found. It counts as lost there if its fastest atom's distance to one of its 4 nearest neighbours changes by over 0.3 Å. Any band still running 120 minutes into the search is stopped, and so is any relaxation at 180 minutes.", "Fixed settings of the denser bands in PET-MAD: up to 12 hops that still have no saddle, and may decide the easiest path or the barrier that was asked for, get such bands from two starts, and keep the lower. Those have 7 to 35 images between their ends, whatever number the run has set, and springs of 5 eV/Å². FIRE moves them whole for up to 250 steps, and only then do their top images climb, by BFGS. They are given up 220 minutes into the search, and in this potential the search's other two limits on time are 180 minutes longer than usual.", "Fixed settings of DFT's correction of a hop: it takes up to 10 quasi-Newton steps, which start from the potential's force constants and move no atom over 0.2 Å. They end once the next is predicted to change the energy by under 0.02 eV, or 0.06 after the last that is allowed, and that change is added. A saddle whose first forces reach 0.15 eV/Å (rms) is also tested by a step off it, if any step is left.", "The remaining notes are on the crystal's structure and ground state.", "The gap of a halide in r²SCAN is typically 25 to 35% too narrow, by our tests."], "values": {"barrier_eV": 1.12, "path_crosses_the_crystal": "along c", "hops_calculated_in_DFT": [{"between": "two Mg sites", "length_Å": 3.05, "direction": "along c", "saddle_above_the_lowest_form_eV": 1.12}, {"between": "two Mg sites", "length_Å": 4.62, "direction": "along a", "saddle_above_the_lowest_form_eV": 1.25}], "neighbours_of_the_moving_ion": {"at_the_limiting_saddle": "3 F at 1.79 to 1.90 Å", "nearest_other_atom_there": "F at 2.21 Å", "nearest_F_there_had_they_not_moved": "1.45 to 1.83 Å", "nearest_F_when_it_is_on_its_lattice_site": "6 at 1.99 Å"}, "size_correction_in_the_barrier_eV": -0.16, "by_the_learned_potential_alone": {"barrier_eV": 1.04, "energies_along_the_limiting_hop_without_size_correction_eV": [0.0, 0.13, 0.77, 1.2, 1.12, 1.2, 0.73, 0.11, 0.0], "limiting_hop_bows_by_Å": 0.6}}, "structure": {"cell": {"a": 4.622, "c": 3.046}, "sites": [["Mg", "2a", 0, 0, 0], ["F", "4f", 0.303, 0.303, 0]], "relaxed_in": "r²SCAN", "starting_structure": "a calculated one from the Materials Project"}, "ground_state": {"method": "r²SCAN", "program": "dft", "energy_above_hull_meV_per_atom": 0, "magnetic_order": "none"}, "notes_on_the_results": {"notes": ["In the potential, and before any correction for the cell's size, the limiting hop has a resting place on the way, 0.08 eV below the saddle.", "On the potential's vacancy and saddle, r²SCAN found forces of 0.21 eV/Å (rms). Relaxing them in r²SCAN moved atoms by up to 0.05 Å. That took 1 step for the vacancy and 1 step for the saddle.", "Of 3 candidate hops, the potential has a finished band for each. With no correction for the cell's size, it has the limiting hop's top at 1.20 eV. The lowest hop that this calculation left to the potential is one of 3.61 Å along ⟨111⟩, with its top at 1.63 eV.", "Joining hops into one network in all three directions takes 1.25 eV, by a calculation that rests partly on structures which only the potential relaxed.", "In the supercell the potential has 1.20 eV for the saddle that limits its own easiest path, and on the same structures, with no atom moved, a second potential, PET-OMat, has 1.31 eV.", "The remaining notes are on the crystal's structure and ground state.", "The crystal's relaxation began in space group Pnnm with 6 atoms in the primitive cell, and ended within 0.03 Å of the higher symmetry of space group P4_2/mnm."]}, "run_times": {"this_property": ["The learned potential PET-MAD, relaxations and nudged elastic bands for a vacancy's hops, then single points of the smaller cell in PET-OMat (47 atoms, at least 3 paths, minima and saddles relaxed again with 287 atoms): 7.0 min on 16 vCPUs (AMD EPYC).", "The learned potential PET-MAD, finite-difference Hessian to precondition DFT's steps, 3 runs (47 atoms): 39 to 42 s each on 4 vCPUs (AMD EPYC), summing to 2.0 min.", "r²SCAN single point, 8 runs (47 atoms, 1 k-point, charged cell): 9 to 11 s each on 4 vCPUs (AMD EPYC), summing to 78 s.", "Together these used 2.1 vCPU-hours."]}}